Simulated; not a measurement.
{"formula": "Li3Tl3MgBr8", "space_group": "R-3m", "property": "Bader charges", "method": {"name": "r²SCAN+rVV10, with Bader's analysis of the density", "program": "our DFT code", "known_error": "In our tests on over 100 crystals, our DFT code's and VASP's mean charges of an element differed by 0.01 e in the median, and by about 0.3 e at most, in perchlorates, where our DFT code's match a calculation with all the electrons."}, "notes": ["A Bader charge is not an oxidation state: in a salt it's usually smaller, and in an alloy it also counts how the atoms share the space.", "Our own script averages the atoms' charges, and gives any maximum of the density on a bond between two like atoms of a non-metal or metalloid to those atoms.", "The values leave out spin–orbit coupling.", "The remaining notes are on the crystal's structure and ground state.", "Without spin–orbit coupling, the gap in r²SCAN+rVV10 of a halide of Tl or Pb is typically about 10% too narrow.", "With spin–orbit coupling a gap in r²SCAN+rVV10 is usually too narrow, so it needn't be nearer the real one than the gap without."], "values": {"mean_charges_e": {"Li": 0.91, "Tl": 0.67, "Mg": 1.72, "Br": -0.81}, "mean_basin_volumes_Å3": {"Li": 4.0, "Tl": 31.3, "Mg": 6.0, "Br": 37.2}}, "structure": {"cell": {"a": 7.966, "c": 22.972}, "sites": [["Li", "9d", 0.5, 0, 0.5], ["Tl", "9e", 0.5, 0, 0], ["Mg", "3b", 0, 0, 0.5], ["Br", "6c", 0, 0, 0.2316], ["Br", "18h", 0.1636, 0.8364, 0.5646]], "relaxed_in": "r²SCAN+rVV10", "starting_structure": "a calculated one from the Alexandria database"}, "ground_state": {"method": "r²SCAN+rVV10", "program": "our DFT code", "energy_above_hull_meV_per_atom": 43, "magnetic_order": "none"}, "notes_on_the_results": {"notes": ["The basins leave out 3% of the cell, where the density is under 0.001 electrons per bohr³."]}, "run_times": {"this_property": ["Our DFT code, r²SCAN+rVV10 single point with Bader charges (15 atoms, 100 k-points): 47 s on 4 vCPUs (Intel Xeon)."]}}